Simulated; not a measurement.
{"formula": "HfTe2", "space_group": "P-3m1", "property": "the elastic constants, and the bulk, shear and Young's moduli, in a hybrid", "method": {"name": "small strains in a hybrid, starting from the crystal as relaxed in r²SCAN0", "program": "dft", "run_in": "r²SCAN0", "as_run": ["The DFT code strained the relaxed crystal in r²SCAN0. Its stresses aren't corrected for its coarse k-mesh, since r²SCAN may not hold this insulator's state."], "by_quantity": ["bulk modulus: r²SCAN0, Hill's mean"], "in_general": "The crystal is strained slightly along each independent direction, in the hybrid that relaxed it and its own magnetic order. Each cell's atoms are relaxed on a coarse k-mesh, and r²SCAN's change of stress on a fine one corrects for that, except in a magnetic or correlated insulator, or where a strain nearly closes r²SCAN's gap. The moduli are Hill's means at 0 K. The DFT code relaxes the crystal and each strained cell's atoms, and gives the stresses. Our own scripts combine them and fit the constants."}, "caution": "Some of these results are doubtful; see the notes after them.", "structure": {"cell": {"a": 4.014, "c": 7.015}, "sites": [["Hf", "1a", 0, 0, 0], ["Te", "2d", "1/3", "2/3", 0.2456]], "relaxed_in": "r²SCAN0", "starting_structure": "a calculated one from the Materials Project"}, "values": {"bulk_modulus_in_GPa": 21, "shear_modulus_in_GPa": 16, "Young's_modulus_in_GPa": 38}, "notes_on_the_results": {"notes": ["The DFT code strained the relaxed crystal in r²SCAN0. Its stresses aren't corrected for its coarse k-mesh, since r²SCAN may not hold this insulator's state.", "Elastic constants in GPa (atoms relaxed under strains of about 1%, x along a and y in the plane of a and b): C₁₁ = 88.5, C₁₂ = 16.6, C₁₃ = 3.7, C₃₃ = 17.2, C₄₄ = 6.5, C₁₄ = −1.8.", "A polycrystal, by Hill's mean: bulk modulus 20.6 GPa, shear modulus 16.0 GPa, Young's modulus 38.2 GPa, Poisson's ratio 0.19. The crystal is so anisotropic that the mean is only a rough guide, since Reuss's and Voigt's bounds put the bulk modulus between 14.3 and 26.9 GPa and the shear modulus between 10.9 and 21.1 GPa."]}, "run_times": {"this_calculation": ["r²SCAN0 relaxation in a fixed cell for the elastic constants, 5 runs (3 atoms, 288 k-points): from 28 s (1 step) to 2.0 min (4 steps) on 16 vCPUs, summing to 4.6 min."]}}